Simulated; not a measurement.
{"formula": "Ba3WO6", "space_group": "Fm-3m", "property": "Seebeck coefficient against doping and temperature", "of": {"carriers": "electrons"}, "method": {"name": "Boltzmann equation at a constant relaxation time, on HSE06's bands with spin–orbit coupling, as our own script fitted them to its levels and r²SCAN's", "program": "The DFT code and BoltzTraP2 26.3.1"}, "notes": ["BoltzTraP2 interpolated the bands from 119 k-points that symmetry leaves distinct, and misses further points near the edges by about 2 meV.", "Each mass is that of one parabolic band with as many electrons and the same conductivity or Seebeck coefficient.", "While one sign of carrier conducts, the coefficient depends on how the relaxation time changes with energy, and not on its length. The second set of values has scattering in proportion to the density of states, which in doped crystals missed measurements by more, nearly always falling short, and sometimes had the wrong sign.", "The highest power factor is sought among the dopings of 10¹⁷ to 10²¹ per cm³ that give the coefficient the carriers' own sign, and leave the Fermi level within 0.5 eV of the gap.", "Doping only moves the Fermi level in the static crystal's bands, which is crude at 10²¹ per cm³. Phonon drag and polarons are left out, and whether the crystal can be so doped or so heated isn't calculated.", "The remaining notes are on the crystal's structure and ground state.", "A real form can lie above another if it is made at high pressure or temperature. DFT can also misrank two forms, as r²SCAN puts rutile above anatase, and hcp Co above bcc.", "In a wide-gap oxide of Ti, V, Nb, Ta, Mo or W, the gap in r²SCAN is typically 0 to 15% below the measured edge of absorption, by our tests."], "caution": "Some of these results are doubtful; see the notes after them.", "values": {"net_doping_per_cm3": [1e+18, 1e+19, 1e+20, 1e+21], "seebeck_coefficient_microvolt_per_K": {"300 K": [-559, -362, -176, -51], "600 K": [-651, -453, -259, -98], "900 K": [-705, -506, -311, -134]}, "seebeck_coefficient_with_scattering_by_density_of_states_microvolt_per_K": {"300 K": [-508, -312, -134, -25], "600 K": [-597, -399, -208, -52], "900 K": [-647, -449, -254, -80]}, "conductivity_over_relaxation_time_1e18_per_ohm_m_s": {"300 K": [0.041, 0.41, 4.1, 37], "600 K": [0.039, 0.39, 3.9, 36], "900 K": [0.037, 0.37, 3.7, 33]}, "fermi_level_above_the_conduction_band_bottom_eV": {"300 K": [-0.1, -0.04, 0.03, 0.2], "600 K": [-0.26, -0.14, -0.01, 0.19], "900 K": [-0.44, -0.27, -0.08, 0.16]}, "conductivity_mass_in_electron_masses": {"300 K": [0.68, 0.68, 0.69, 0.76], "600 K": [0.72, 0.72, 0.72, 0.79], "900 K": [0.76, 0.76, 0.77, 0.84]}, "seebeck_mass_in_electron_masses": {"300 K": [1.7, 1.7, 1.7, 1.7], "600 K": [1.7, 1.7, 1.7, 1.8], "900 K": [1.7, 1.7, 1.7, 1.7]}, "highest_power_factor_over_relaxation_time_1e10_W_per_m_K2_s": {"300 K": 13, "600 K": 36, "900 K": 60}, "doping_at_that_power_factor_per_cm3": {"300 K": 2e+20, "600 K": 5e+20, "900 K": 8e+20}, "seebeck_coefficient_at_that_power_factor_microvolt_per_K": {"300 K": -131, "600 K": -136, "900 K": -149}, "gap_of_these_bands_eV": 4.08}, "structure": {"cell": {"a": 8.852}, "sites": [["Ba", "4a", 0, 0, 0], ["Ba", "8c", 0.25, 0.25, 0.25], ["W", "4b", 0.5, 0.5, 0.5], ["O", "24e", 0.2831, 0, 0]], "relaxed_in": "r²SCAN", "starting_structure": "a calculated one from the Materials Project"}, "ground_state": {"method": "r²SCAN", "program": "dft", "energy_above_hull_meV_per_atom": 106, "magnetic_order": "none"}, "notes_on_the_results": {"notes": ["The bands are r²SCAN's, corrected by a fit to HSE06's own levels at 47 k-points. Near the edges the fit misses a point that is left out of it by about 6 meV, on average.", "The bands have a gap of 4.08 eV, against a gap of 3.13 eV in r²SCAN with spin–orbit coupling.", "Within 0.3 eV of their bottom, the conduction bands have minima at X (3 valleys). Valleys with a barrier of under 15 meV between them count as one.", "The remaining notes are on the crystal's structure and ground state.", "The crystal lies 106 meV per atom above another structure of this formula, one built by analogy with a form of Sr₃WO₆, in space group P1."], "on_the_method": {"known_error": "In our only tests with gaps over 1 eV in r²SCAN, on three oxides and TiCoSb, whose gaps reach 2.2 eV, it fell short of all 14 measured coefficients, typically by a third."}}, "run_times": {"this_property": ["r²SCAN+SOC single point with band energies, 3 runs (10 atoms, 4×4×4 k-mesh): from 8 s (bands at 16 k-points) to 15 s (bands at 71 k-points) on 16 vCPUs (AMD EPYC), summing to 35 s.", "r²SCAN+SOC single point with band energies (10 atoms, 4×4×4 k-mesh, bands at 4 k-points): 11 s on 4 vCPUs (AMD EPYC).", "Gaussian-process model of a hybrid's correction to the bands, 3 runs: 2 s each on 4 vCPUs (AMD EPYC), summing to 6 s.", "HSE06+SOC single point with band energies, 2 runs (10 atoms, 3×3×3 k-mesh, light settings): 71 s (bands at 19 k-points) and 93 s (bands at 24 k-points) on 16 vCPUs (AMD EPYC).", "BoltzTraP2, band interpolation and Boltzmann transport (10 atoms, 12 bands, 119 irreducible k-points): 9 s on 4 vCPUs (AMD EPYC).", "BoltzTraP2, band interpolation and search for valleys (10 atoms, 12 bands, 119 irreducible k-points): 4 s on 4 vCPUs (AMD EPYC).", "Together these used 55 vCPU-minutes."]}}